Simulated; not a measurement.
{"formula": "NiPt", "space_group": "P4/mmm", "property": "relaxed structure and formation energy", "method": {"name": "r²SCAN", "program": "dft", "known_error": "On magnetic metals in our tests, it missed measured formation enthalpies by 0.08 eV per atom and volumes by 2% on average. Its competing phases and elements may have used any of our builds. Put on one zero, their energies agreed within 0.13 meV per atom in nine of ten, but about one magnetic run in fifty ended in another state."}, "notes": ["A learned potential took the relaxation's first steps, and DFT finished it. No distortion of lower symmetry was looked for, except any that an order of spins or orbitals brings, so the crystal may be unstable against one.", "The values with spin–orbit coupling rest on a further run, with no atom moved and the spins started along c. All the others leave it out.", "The hull is built from a list of measured and predicted phases of these elements, in the same method. Most of those were relaxed by a learned potential and then loosely by DFT, which in a few left the potential's cell as it was.", "In our tests the cohesive energies of 22 transition metals missed by 0.4 eV per atom on average, and a compound carries its elements' errors in proportion.", "The states at the Fermi level are averaged over about 0.1 eV.", "The formation energy is relative to ferromagnetic fcc Ni and fcc Pt.", "r²SCAN can give a metal moments that are too large, or that the real one lacks, and can choose the wrong order."], "caution": "Some of these results are doubtful; see the notes after them.", "values": {"formation_energy_eV_per_atom": -0.132, "energy_above_hull_meV_per_atom": 0, "cohesive_energy_eV_per_atom": 5.3, "band_gap_eV": 0.0, "states_at_fermi_level_per_eV_per_atom": 1.01, "unenhanced_sommerfeld_coefficient_mJ_per_K2_per_mol_of_atoms": 2.37, "density_g_per_cm3": 16.06, "volume_Å3_per_atom": 13.12, "magnetic_order": "ferromagnetic", "kind_of_order_is_decided_in_this_method": false, "net_moment_μB_per_formula_unit": 1.29, "formation_energy_with_spin_orbit_eV_per_atom": -0.124, "band_gap_with_spin_orbit_eV": 0.0, "states_at_fermi_level_with_spin_orbit_per_eV_per_atom": 1.0, "dimensions_of_bonding": 3, "is_polar": false, "nearest_neighbours_Å": {"Ni–Pt": 2.62}, "neighbours": {"Ni": "8 Pt at 2.62 Å and 4 Ni at 2.71 Å [cuboctahedron]", "Pt": "8 Ni at 2.62 Å and 4 Pt at 2.71 Å [cuboctahedron]"}, "lowest_mixture_of_other_formulas": [{"formula": "Ni4Pt3", "space_group": "Immm", "share_of_atoms": 0.636, "formation_energy_eV_per_atom": -0.113, "structure_is_from": "Alexandria"}, {"formula": "Ni3Pt5", "space_group": "P4/mmm", "share_of_atoms": 0.364, "formation_energy_eV_per_atom": -0.125, "structure_is_from": "Alexandria"}], "energy_above_that_mixture_meV_per_atom": -14}, "measured": ["The measured enthalpy of formation is −0.096 eV per atom, at 298 K, taken here to be of the form with space group P4/mmm (quoted by Shang et al., Physical Review B, 2011).", "Measurements find no magnetic order, at 1.5 and 4.2 K, by magnetisation in high fields (Gillespie et al., AIP Conference Proceedings, 1972).", "The measured temperature of disordering is 918 K (quoted by Sadhukhan et al., arXiv:1705.06549, 2017).", "A measured enthalpy of formation is usually for about 298 K, and from the elements in their standard states. It includes zero-point motion and the heat that the compound and its elements take up from 0 K, which a calculated formation energy leaves out.", "Measured on Pt0.5Ni0.5 (alloy, disordered fcc, Fm-3m): Sommerfeld coefficient 12.81 mJ/(K²·mol of atoms) (polycrystal, disordered, low-temperature specific heat).", "Measured on Pt0.5Ni0.5 (alloy, disordered fcc, Fm-3m): band gap 0 eV (a metal, no gap).", "Measured on Pt0.5Ni0.5 (alloy, Fm-3m): formation enthalpy -9.264 kJ/mol (298 K, solid solution, from solid Pt and Ni).", "Measured on Ni0.5Pt0.5 (alloy, Fm-3m): saturation moment per atom 0.22 μB (average moment per atom)."], "structure": {"cell": {"a": 2.71, "c": 3.572}, "sites": [["Ni", "1a", 0, 0, 0], ["Pt", "1d", 0.5, 0.5, 0.5]], "relaxed_in": "r²SCAN", "before_relaxation": {"source": "a calculated one from the Alexandria database", "space_group": "Pm-3m", "cell": {"a": 2.994}, "sites": [["Ni", "1a", 0, 0, 0], ["Pt", "1b", 0.5, 0.5, 0.5]]}}, "notes_on_the_results": {"notes": ["The crystal's relaxation began in space group Pm-3m with 2 atoms in the primitive cell, and didn't keep that symmetry.", "Learned potentials relaxed some other structures of this formula and put them higher, and DFT didn't calculate them, so one may still be lower. The nearest is in space group R-3m, and is estimated to lie about 30 meV per atom higher.", "The relaxed crystal is itself among the listed phases, one from the Materials Project, and the Materials Project or the COD lists a sample in that entry's space group, which needn't be the relaxed crystal's.", "The magnetic order is undecided, since an order that lay near or below parallel spins in rougher runs has no final run on this structure."]}, "run_times": {"relaxation_and_ground_state": ["The learned potential PET-OMat, first guess at the structure, which DFT may not use (2 atoms): 7 s on 4 vCPUs (AMD EPYC).", "r²SCAN single point, 14 runs: from 4 s (2 atoms, 500 k-points, spin-polarised) to 31 s (8 atoms, 864 k-points, spin-polarised, light settings) on 4 vCPUs, summing to 3.2 min.", "r²SCAN single point, 2 runs (8 atoms, 864 k-points, spin-polarised, light settings): 10 s each on 16 vCPUs (AMD EPYC).", "r²SCAN relaxation, 5 runs (spin-polarised): from 11 s (2 atoms, 8,788 k-points, 4 steps) to 22 s (4 atoms, 686 k-points, 8 steps) on 4 vCPUs, summing to 76 s.", "r²SCAN relaxation, 3 runs (4 atoms, spin-polarised): from 13 s (3,888 k-points, 5 steps) to 18 s (4,096 k-points, 8 steps) on 16 vCPUs (AMD EPYC), summing to 48 s.", "r²SCAN single point with band energies (2 atoms, 7,514 k-points, bands at 648 k-points, spin-polarised): 28 s on 4 vCPUs (Intel Xeon).", "r²SCAN single point with density of states (2 atoms, 5,324 k-points, spin-polarised): 36 s on 4 vCPUs (Intel Xeon).", "r²SCAN+SOC single point with density of states (2 atoms, 5,324 k-points): 12 s on 16 vCPUs (AMD EPYC).", "Together these used 44 vCPU-minutes."]}}